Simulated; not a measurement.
{"what": "Decomposition of MoI3 in the gas", "formula": "MoI3", "about": "The first step by which one uncharged molecule falls into two, in the gas, which competes with atomic layer deposition. Routes of several steps, chains of radicals, reactions between molecules and those on surfaces weren't searched, and any of them can be far faster. The molecule is a precursor, a co-reactant or a possible by-product of a cycle that deposits a conductor, and may never have been made. Formulas show which atoms are joined, and no multiple bonds.", "method": {"program": "The DFT code, in Gaussian basis sets, with all electrons and scalar relativity (X2C), but for the values that are marked as in plane waves.", "search": "The learned potential OrbMol-v2 searched each species' shapes, conformers and spins. It also ranked the breaking of every bond outside a ring, and the usual eliminations, in which an atom or group moves through a ring of up to six to another that then leaves. It sought the saddles of up to six with low products. DFT followed the loss of each ligand from a metal, and what the potential found likeliest of the rest. Retro-ene steps, those that break two bonds of a ring, and most within one alkyl group weren't searched.", "structures": "The lowest few forms of each low spin, and the saddles, were relaxed in PBE0-D3(BJ), which also gave the harmonic vibrations. That used x2c-TZVPPall on C and H, and the energies' basis on other atoms.", "energies": "Single points on those structures, each with a search for lower electronic states, in x2c-TZVPPall (quadruple zeta from K on) with added diffuse functions, and with no counterpoise correction. Open shells are unrestricted, and so is a singlet where that lowers it. Each species has the spin that is lowest in ωB97M-V, which is the main method, and a saddle has the molecule's. ωB97M(2) is a double hybrid, which can fail badly for a partly filled d shell.", "CCSD(T)": "On restricted Hartree–Fock orbitals, in x2c-TZVPPall, plus MP2's change on going to x2c-QZVPPall with added diffuse functions. Hf to Hg instead have cc-pwCVTZ-PP and cc-pwCVQZ-PP, with core potentials. The valence is correlated, with any shells just under it. It isn't extrapolated to a complete basis.", "plane_waves": "Four functionals that are used on metals' surfaces are shown for comparison, and enter no rate. They are PAW single points on the same structures and spins, with 10 Å or more between periodic images, and cutoffs centred on 510 or 570 eV. RPBE has no dispersion, and optB88-vdW is close kin to rev-vdW-DF2, so their agreement shows little.", "thermal_terms": "An ideal gas of rigid rotors with unscaled harmonic vibrations, in one conformer. The entropy of modes under about 100 cm⁻¹ is damped by Grimme's formula. All the methods share these terms, and the spin–orbit shift.", "charges_and_bond_orders": "Intrinsic charges come from the DFT code's own form of intrinsic atomic orbitals, and bond orders are Wiberg–Mayer indices in similar orbitals.", "rates": "A channel with a saddle has transition-state theory's rate, with no tunnelling. One without is a rough ceiling, as no path was calculated: the equilibrium constant, times the rate at which its products would rejoin at every collision of hard spheres 5 Å across. That ceiling and kT/h cap every channel. A barrier to rejoining, a change of spin or the need to line up can make the real rate lower by powers of ten. Each is then slowed to 100 Pa of N2 by Lindemann and Hinshelwood's formula, with strong collisions and harmonic states. They're forward rates alone, and an error of 10 kJ/mol changes one 8-fold at 300 °C. The shared entropies' error can be tenfold too, and isn't in the spread."}, "check_against_measurements": "On 30 measured transition metals' bond enthalpies (nearly all to F, Cl or methyl, and none of them to Zr or Hf), ωB97M-V is off by a mean of 18 kJ/mol (4.8%), and passes the marks that were set beforehand. Those had too few cases like this molecule's fastest channel to check it. Against 5 measured rates of silanes' and aluminium alkyls' eliminations at high pressure, the rates were off by a mean factor of 18.1 in ωB97M-V, 19.8 in PBE0-D3(BJ) and 86.0 in r²SCAN-D4. As free-energy barriers, in ωB97M-V, 8 differences between them of over 0.2 eV (0.68 on average) were 29% off, and 100% had the right sign. So ωB97M-V missed our pass mark (tenfold, with differences under 50% off and 85% right in sign). No transition metal's rate was checked, nor the slowing at low pressure.", "searched": {"starts_of_the_molecule": 26, "channels_ranked_by_the_learned_potential": 2, "saddles_sought": 0, "saddles_that_it_found": 0}, "channels": [{"reaction": "MoI3 → MoI2 + I", "how": "a ligand leaves the metal", "products_less_the_molecule": {"enthalpy_at_298_K_kJ_per_mol": {"ωB97M-V": 229.1, "PBE0-D3(BJ)": 250.0, "r²SCAN-D4": 255.8, "ωB97M(2)": 257.1, "CCSD(T)": 252.3}, "agreement": "They agree on its sign, and span 28 kJ/mol, or 12% of ωB97M-V's.", "the_same_in_plane_waves": {"rev-vdW-DF2": 277.2, "r²SCAN+rVV10": 259.2, "optB88-vdW": 274.3, "RPBE": 242.8}, "spin–orbit_shift_within_those_kJ_per_mol (self-consistent two-component PBE0's)": -30.5, "PBE0-D3(BJ)_entropy_at_298_K_and_1_bar_J_per_mol_K": 137}, "ceiling_on_the_forward_rate_at_300_°C": {"log10_per_s_in_100_Pa_of_N2": {"ωB97M-V": -8.0, "PBE0-D3(BJ)": -9.8, "r²SCAN-D4": -10.2, "ωB97M(2)": -10.3, "CCSD(T)": -9.9}, "in_ωB97M-V": {"at_high_pressure": {"log10_per_s": -3.9, "Arrhenius_energy_kJ_per_mol": 230, "log10_of_the_prefactor_per_s": 17.1}, "log10_of_the_share_of_10_Pa_of_this_reactant_that_this_step_alone_would_split_at_equilibrium": -4.7}}}], "these_channels_together": {"conditions": "10 Pa of the vapour in 100 Pa of N2. In ωB97M-V at 300 °C the fastest is MoI3 → MoI2 + I, which has only a ceiling. It's for single molecules, with no oligomer counted.", "fastest_of_them_at_300_°C": "the same in every method", "log10_of_the_ceiling_on_the_forward_rate_per_s": {"100 °C": {"ωB97M-V": -18.4, "PBE0-D3(BJ)": -21.1, "r²SCAN-D4": -21.9, "ωB97M(2)": -22.1, "CCSD(T)": -21.5}, "200 °C": {"ωB97M-V": -12.1, "PBE0-D3(BJ)": -14.2, "r²SCAN-D4": -14.8, "ωB97M(2)": -14.9, "CCSD(T)": -14.4}, "300 °C": {"ωB97M-V": -8.0, "PBE0-D3(BJ)": -9.8, "r²SCAN-D4": -10.2, "ωB97M(2)": -10.3, "CCSD(T)": -9.9}, "400 °C": {"ωB97M-V": -5.2, "PBE0-D3(BJ)": -6.7, "r²SCAN-D4": -7.1, "ωB97M(2)": -7.2, "CCSD(T)": -6.9}}, "spread_across_methods_in_powers_of_ten": {"100 °C": 3.7, "200 °C": 2.9, "300 °C": 2.3, "400 °C": 1.9}, "°C_at_which_the_ceiling_on_the_forward_rate_reaches_0.01_per_s": {"ωB97M-V": 580, "PBE0-D3(BJ)": 655, "r²SCAN-D4": 680, "ωB97M(2)": 685, "CCSD(T)": 665}, "°C_at_which_MoI3 → MoI2 + I_alone_would_split_1%_of_10_Pa_of_its_reactant_at_equilibrium": {"ωB97M-V": 500, "PBE0-D3(BJ)": 565, "r²SCAN-D4": 585, "ωB97M(2)": 590, "CCSD(T)": 575}}, "species": [{"species": "MoI3", "spin_in_ωB97M-V": "quartet", "spins_relaxed_in_DFT": ["doublet", "quartet"], "other_low_spins'_electronic_energies_over_it_kJ_per_mol": {"broken-symmetry doublet": {"ωB97M-V": 65.8, "PBE0-D3(BJ)": 65.4, "r²SCAN-D4": 53.1, "ωB97M(2)": 66.7}}, "in_PBE0-D3(BJ)": {"ligands": [{"ligand": "I", "count": 3, "distances_Å": {"Mo–I": [2.579]}, "summed_bond_order": 1.04, "intrinsic_charge_e": -0.23}], "centre's_charge_e": {"intrinsic": 0.7, "Bader": 1.13}, "dipole_moment_D": 0.0, "highest_filled_level_eV": -6.86, "orbital_gap_eV": 3.0, "zero_point_energy_kJ_per_mol": 5.1, "entropy_at_298_K_J_per_mol_K": 393, "atoms_Å": "Mo 0.000 0.000 0.000; I 0.542 1.196 2.220; I -2.348 0.221 -1.044; I 1.805 -1.418 -1.177"}}, {"species": "MoI2", "spin_in_ωB97M-V": "quintet", "spins_relaxed_in_DFT": ["singlet", "triplet", "quintet"], "in_PBE0-D3(BJ)": {"ligands": [{"ligand": "I", "count": 2, "distances_Å": {"Mo–I": [2.604]}, "summed_bond_order": 1.01, "intrinsic_charge_e": -0.33}], "centre's_charge_e": {"intrinsic": 0.65, "Bader": 0.9}, "atoms_Å": "Mo 0.000 0.000 0.000; I 1.514 1.336 1.644; I 0.216 -2.523 -0.605"}}, {"species": "I", "spin_in_ωB97M-V": "doublet"}], "relaxed_again_in_plane_waves": {"method": "From the same search, relaxed in rev-vdW-DF2 with the spin held, and with vibrations by finite differences. Its entropy is harmonic, at 1 bar, with softer modes raised to 50 cm⁻¹.", "species": [{"species": "MoI3", "in_rev-vdW-DF2": {"spin": "quartet", "entropy_at_298_K_J_per_mol_K": 408, "wavenumbers_cm⁻¹_(imaginary_as_negative)": "38 45 45 160 268 268"}, "other_low_spins'_electronic_energies_over_it_kJ_per_mol": {"doublet": {"rev-vdW-DF2": 56.0, "r²SCAN+rVV10": 50.1, "optB88-vdW": 53.9, "RPBE": 57.8}}}]}, "run_times": ["search over shapes, conformers and spins, with the learned potential OrbMol-v2, 2 runs (3 to 4 atoms): 13 to 18 s each on 4 vCPUs (AMD EPYC).", "rev-vdW-DF2 relaxations and vibrations in plane waves, in the DFT code (4 atoms): 2,797 s on 8 vCPUs (AMD EPYC).", "single points in four functionals in plane waves, in the DFT code, 5 runs (1 to 4 atoms): 88 to 297 s each on 8 vCPUs (AMD EPYC).", "PBE0-D3(BJ) relaxations and vibrations, in the DFT code, 3 runs (1 to 4 atoms): 8 to 7,294 s each on 4 vCPUs (AMD EPYC).", "single points in four functionals, with PBE0's charges and bond orders, in the DFT code, 4 runs (1 to 4 atoms): 8 to 668 s each on 4 vCPUs (AMD EPYC).", "survey of the ways to fall apart, with the learned potential OrbMol-v2 (4 atoms): 27 s on 4 vCPUs (AMD EPYC).", "PBE0 single points without and with spin–orbit coupling, in the DFT code, 3 runs (1 to 4 atoms): 5 to 95 s each on 4 vCPUs (AMD EPYC).", "CCSD(T) in a triple-zeta basis, and MP2 in a quadruple-zeta one, in the DFT code (4 atoms): 442 s on 16 vCPUs (AMD EPYC).", "CCSD(T) in a triple-zeta basis, and MP2 in a quadruple-zeta one, in the DFT code (3 atoms): 198 s on 8 vCPUs (AMD EPYC).", "CCSD(T) in a triple-zeta basis, and MP2 in a quadruple-zeta one, in the DFT code (1 atoms): 5 s on 4 vCPUs (AMD EPYC)."]}